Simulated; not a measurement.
{"formula": "BiSe2", "space_group": "C2/m", "property": "spin–orbit splittings at the band edges", "method": {"name": "r²SCAN with spin–orbit coupling", "program": "dft", "known_error": "In our tests on 11 semiconductors with no atom heavier than tellurium, r²SCAN's split-off energies were typically 5% under the measured ones (in Carrier and Wei, arXiv:cond-mat/0403409), while its gaps are usually too narrow, and its spin splittings have had only one test against measurement (Sakano et al., arXiv:1205.3005)."}, "notes": ["The bands, and so the gap, were made self-consistent with spin–orbit coupling, with no atom moved.", "The crystal has an inversion, which with time reversal keeps every level twofold, so no band's spins are split.", "Coordinates of k are in the reciprocal axes of the conventional cell.", "The remaining notes are on the crystal's structure and ground state.", "A crystal with this formula and space group has been made, but this one began from another, predicted structure, and needn't have the same arrangement of atoms.", "The ground state's two gaps alone don't show whether spin–orbit coupling has inverted the bands.", "Without spin–orbit coupling, the gap in r²SCAN+rVV10 of a compound of Pb, Bi or Po can be far wider than the real one, as it is in PbTe and Bi₂Te₃.", "With spin–orbit coupling a gap in r²SCAN+rVV10 is usually too narrow, unless the bands are inverted, so it needn't be nearer the real one than the gap without."], "caution": "Some of these results are doubtful; see the notes after them.", "structure": {"cell": {"a": 10.944, "b": 4.174, "c": 9.276, "beta": 127.7}, "sites": [["Bi", "4i", 0.0419, 0, 0.3251], ["Se", "4i", 0.3126, 0, 0.3795], ["Se", "4i", 0.4181, 0, 0.0426]], "relaxed_in": "r²SCAN+rVV10", "starting_structure": "a calculated one from the Alexandria database"}, "values": {"r²SCAN_gap_without_the_coupling_eV": 0.53, "r²SCAN_gap_with_the_coupling_eV": 0.16, "valence_top_at": "near k = (0.86, 0.39, −0.44)", "conduction_bottom_at": "zone-boundary point k = (1, 0, −0.5)", "valence_spin_splitting_meV": 0, "valence_spin_splitting_coefficient_α_eV_Å": 0, "conduction_spin_splitting_meV": 0, "conduction_spin_splitting_coefficient_α_eV_Å": 0}, "ground_state": {"method": "r²SCAN+rVV10", "program": "dft", "energy_above_hull_meV_per_atom": 41, "magnetic_order": "none"}, "notes_on_the_results": {"notes": ["In so narrow a gap the coupling may have inverted the bands, which this calculation doesn't check.", "Without the coupling, neither edge is a threefold level that lies clear of the other bands, so no split-off energy is given.", "The remaining notes are on the crystal's structure and ground state.", "Another structure of this formula, one from the Materials Project in space group C2/m too but with its atoms arranged differently, lies 26 meV per atom below the crystal."]}, "run_times": {"this_property": ["r²SCAN single point, 2 runs (6 atoms): 7 s (72 k-points) and 15 s (240 k-points) on 4 vCPUs (AMD EPYC).", "r²SCAN single point with band energies (6 atoms, 160 k-points, bands at 226 k-points): 12 s on 16 vCPUs (AMD EPYC).", "r²SCAN single point with band energies, 2 runs (6 atoms, 160 k-points): 14 s (bands at 60 k-points) and 18 s (bands at 101 k-points) on 4 vCPUs (AMD EPYC).", "r²SCAN+SOC single point with band energies (6 atoms, 108 k-points, with a search for the band edges over many further k-points): 11 s on 16 vCPUs (AMD EPYC).", "Together these used 9.7 vCPU-minutes."]}}